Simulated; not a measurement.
{"film": "amorphous MgAl₂O₄", "guest": "Li", "method": "Plane-wave PAW DFT in our DFT code, at Γ, in fixed periodic cells with one added atom of the guest. Many starts were proposed by a learned potential, and r²SCAN found every structure here, with a cutoff of 330 eV, coarse grids and a held total spin. Energies are single points at those structures, with a free spin and the program's search for lower electronic states, in r²SCAN, r²SCAN+rVV10 and PBEsol at 570 eV, and in HSE06 and DD-PBE0 at 510 eV. (The cutoffs are smooth, and the program's warnings quote their upper ends, 10% higher.) Another method may prefer another site, spin or path than r²SCAN's. DD-PBE0 is PBE0 with 1/ε∞ of exact exchange, here 0.36. A full shell with a wide gap was tested for a magnetic state only in r²SCAN. There is no spin–orbit coupling, and no thermal or zero-point term. A cell's highest filled and lowest empty Kohn–Sham levels are given where they lie at the guest, shifted for its images, which can put them outside the gap.", "cells": "The film is modelled by 6 periodic cells, with no surface, which were chosen from 8 for a low energy and a wide gap. First the learned potential PET-MAD-S 1.6 quenched them from the melt at a median rate of about 60 K/ps, with springs to keep hot anions from pairing. r²SCAN, in an earlier build of our DFT code, then aged each by keeping whichever of over 100 local disturbances lowered it, and r²SCAN+rVV10 relaxed it to zero stress. This record uses 2 of them.", "check_against_measurements": "We found no measured energy of solution or charge level to check these against. Ten ions' bonds in silica, two silicate glasses and As₂Se₃ were a mean of 3.7% from those in X-ray absorption, and mostly too long, which missed our mark of 3%. The measured ions have compensating charges nearby, which these lack, and six are in a glass of another composition.", "known_errors": "Cells scatter by a median 0.14 eV, and in 10 trials another seed's first search moved the stablest energy by a mean of 0.15 eV (each about 6% of a typical one), and at worst by 0.65 eV. In cells four times as large, 9 energies at charge +1 moved by a mean of 0.02 eV (about 1%), 16 at +2 by 0.10 eV (2%), and 10 at higher charges by 0.25 eV (5%), and at worst by 0.53 eV. About a tenth of charged sites have a potential that is centred away from the guest, and can be further off. VASP's r²SCAN, at the same structures, differed from 21 energies of solution by a mean of 0.04 eV (1.5%). A search twice as hard found a site over 0.1 eV lower for 16 of 81 charges, and ended that much higher for 3. Real films have rarer and deeper sites, and other defects, than a few small cells do, and their density may differ.", "film_alone": {"atoms_in_a_cell": {"Al": 30, "Mg": 15, "O": 60}, "density_g_per_cm3": 3.11, "r²SCAN_permittivity_at_Γ_as_a_median_of_three_cells": {"static": 8.49, "optical": 2.79}, "gap_at_Γ_eV": {"r²SCAN": 4.29, "r²SCAN+rVV10": 4.22, "PBEsol": 3.54, "HSE06": 5.33, "DD-PBE0": 7.17}}, "definitions": "An energy of solution is that of moving one atom from its own crystal (bcc Li, relaxed in each semilocal method on a dense mesh), or from the vacuum, to the lowest site found in a cell. Any electrons go to or from the middle of that method's gap. A real contact sets another Fermi level, and each eV higher adds the charge × 1 eV, so a negative energy needn't mean that the metal dissolves. A charge is the whole cell's, and needn't be the guest's oxidation state. Its images are corrected by Kumagai and Oba's scheme. Charges from 0 to +1 were tried. A learned potential relaxed over 100 starts in a cell, in its voids and its bonds, and at each charge r²SCAN relaxed the lowest few and some others. The guest replaces no atom, so a slow reaction with the film could end lower. A charge has values only if r²SCAN leaves no loose electron, hole or spin in the film in at least half of the cells, though the film's own bonds may take up or give a pair of electrons. A level under 0 or over the gap lies in a band. Two of the film's atoms count as bonded up to 0.33 Å over their covalent radii's sum, unless both are Si, Ge, B or P and they share two or more N, O or C neighbours. A bond is listed as broken or made only if their distance also changes by over 0.5 Å, and a metal's contacts with metals, Si or Ge aren't listed.", "stablest_charge_at_mid-gap": {"r²SCAN": "+1", "r²SCAN+rVV10": "+1", "PBEsol": "+1", "HSE06": "+1", "DD-PBE0": "+1"}, "its_mean_energy_of_solution_eV": {"from_its_crystal": {"r²SCAN": -1.98, "r²SCAN+rVV10": -2.07, "PBEsol": -2.04}, "from_the_free_atom": {"r²SCAN": -3.55, "r²SCAN+rVV10": -3.69, "PBEsol": -3.72, "HSE06": -3.78, "DD-PBE0": -3.98}}, "references'_moments_μB": {"the_free_atom": 1.0}, "methods_agree_on": {"the_sign_from_its_crystal": true, "the_sign_from_the_free_atom": true}, "by_charge": {"+1": {"mean_from_its_crystal_eV": {"r²SCAN": -1.98, "r²SCAN+rVV10": -2.07, "PBEsol": -2.04}, "mean_from_the_free_atom_eV": {"r²SCAN": -3.55, "r²SCAN+rVV10": -3.69, "PBEsol": -3.72, "HSE06": -3.78, "DD-PBE0": -3.98}, "r²SCAN_lowest_sites": {"cell 1": {"charge_correction_in_that_eV": 0.22, "film's_bonds_changed": "none", "neighbours_Å": "O 1.90, O 1.92, O 1.94, O 2.03", "guest's_Bader_charge_e": 0.89, "cell's_moment_μB": 0}, "cell 2": {"charge_correction_in_that_eV": 0.23, "film's_bonds_changed": "none", "neighbours_Å": "O 1.97, O 2.03, O 2.03", "guest's_Bader_charge_e": 0.91, "cell's_moment_μB": 0, "atoms_within_3.6_Å_of_the_guest_xyz": "O -1.36 0.01 -1.43; O 1.15 1.50 0.75; O 1.20 0.11 -1.63; Al 2.13 1.27 -0.76; O -0.20 -2.55 -0.95; Al -0.07 0.38 -2.85; Al -1.53 -1.75 -1.77; Mg 1.54 -1.91 -1.61; O 2.34 -1.81 0.22; Al -2.78 0.93 -0.98; O -0.36 0.57 3.12; O -3.07 0.79 0.73; Mg 1.56 1.00 2.70; Al 0.61 3.19 0.83"}}}}, "charges_with_no_value": {"0": "In r²SCAN an electron lies in the film, away from the guest, in most or all of the cells."}, "run_times": ["the guest's starting places, by geometry alone, 2 runs: 10 s each on 4 vCPUs (Intel Xeon).", "relaxations with a learned potential, and not DFT, 8 runs (106 atoms): 7 to 19 s each on one shared H100.", "relaxations at each charge, in r²SCAN at the searches' cutoff, in our DFT code, 2 runs (106 atoms): 291 to 363 s each on 8 vCPUs (AMD EPYC, AMD EPYC 9755).", "single points in r²SCAN, then r²SCAN+rVV10, then PBEsol, with the search for lower states, in our DFT code, 4 runs (105 to 106 atoms): 49 to 57 s each on 8 vCPUs (AMD EPYC).", "single points in HSE06, then DD-PBE0, with the search for lower states, in our DFT code, 2 runs (105 atoms): 14 to 19 s each on one H200.", "single points in HSE06, then DD-PBE0, with the search for lower states, in our DFT code, 2 runs (106 atoms): 26 to 30 s each on one H100.", "relaxations of the film with the guest taken out, in r²SCAN at the searches' cutoff, in our DFT code, 2 runs (105 atoms): 48 to 53 s each on 4 vCPUs (Intel Xeon).", "the free atom in r²SCAN, in our DFT code (1 atoms): 29 s on 8 vCPUs (AMD EPYC).", "the free atom in r²SCAN+rVV10, in our DFT code (1 atoms): 35 s on 8 vCPUs (AMD EPYC).", "the free atom in PBEsol, in our DFT code (1 atoms): 17 s on 8 vCPUs (AMD EPYC).", "the free atom in HSE06, in our DFT code (1 atoms): 22 s on 8 vCPUs (AMD EPYC).", "the free atom in DD-PBE0, in our DFT code (1 atoms): 21 s on 8 vCPUs (AMD EPYC).", "the guest's own crystal, relaxed in r²SCAN, in our DFT code (1 atoms): 8 s on 8 vCPUs (AMD EPYC).", "the guest's own crystal, relaxed in r²SCAN+rVV10, in our DFT code (1 atoms): 10 s on 8 vCPUs (AMD EPYC).", "the guest's own crystal, relaxed in PBEsol, in our DFT code (1 atoms): 7 s on 8 vCPUs (AMD EPYC)."]}